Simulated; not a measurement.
{"material": "amorphous Si₀.₈Ti₀.₂O₁.₇₁N₀.₁₉ on GaSb", "family": "amorphous insulators on silicon, germanium and other cubic channels", "design": {"channel": "GaSb", "host": "Si", "guest": "Ti", "share": 0.2, "nitrogen": 0.1}, "what": "one periodic stack of amorphous Si₀.₈Ti₀.₂O₁.₇₁N₀.₁₉ and GaSb(001), with two interfaces", "formula": "Ga48Ti12N12O114Sb40Si48", "method": "A stack is periodic, with two abrupt interfaces on GaSb(001), and has no native oxide, interlayer, hydrogen or fixed charge. Both of the channel's faces end in Ga. The insulator has just enough extra anions to take the electrons of the faces' cut bonds. The insulator was melted and quenched between the faces by the learned potential PET-MAD, with every mass set to 25 u, under restraints that keep the channel whole, its back bonds free of anions, the anions apart and the film unpolarised. Then r²SCAN relaxed it for up to about eight steps at one k-point, with the channel's inner planes held, and lined up the two sides by the potentials at their atoms. The insulator's edges are medians over 6 cells of the glass alone, which PET-MAD quenched and r²SCAN relaxed. They are from PBE0 with 1/ε∞ of exact exchange, in one snapshot of PET-MAD's zero-point and 300 K vibrations. The channel's edges are HSE06's at r²SCAN's lattice, with the valence edge raised as spin–orbit coupling raises r²SCAN's. The code is our DFT code, but for the channel's lattice and spin–orbit shift and the glass's ε∞, which are VASP's.", "check_against_measurements": {"summary": "This method failed its check, against internal photoemission from one group on 12 channels and photoemission from seven groups on silicon. Between channels, a change in the insulator's conduction edge over the channel's valence edge was 0.68 eV off (root mean square), where 0.5 was allowed and predicting no change gives 0.70. A change of insulator was 0.69 eV off for electrons, against 0.64, and 0.87 for holes, against 0.92. Without silica, both were about twice as far off as predicting no change. Against internal photoemission, the conduction edges of insulators other than silica lay 0.5 eV too low on silicon, on average, and 0.5 eV too high on germanium. Barriers for holes were 0.7 eV too high on average, and Al₂O₃'s and HfO₂'s on silicon 0.9 to 2.3 eV too high. Nine of the alloy channels weren't compared, SiGe among them. The channel's gap, which the barrier for electrons subtracts, is unchecked, as are the density, the permittivity and the bonds.", "properties": {}}, "caveats": ["The potential feels no long-range field, and it sets where the ions near the interface end up, and so the interface's dipole. Melting eight pairs again in r²SCAN moved their mean barriers by up to 0.7 eV, and the standard errors leave that out.", "A stack has a gap if r²SCAN gives it over 0.3 eV at its one k-point. The others are averaged in, and the mean is unsound if they are the majority.", "By our own rule, a cell is partly crystallised if its cations' strongest Bragg peak is over half a perfect crystal's. Glassy ones have 0.15 to 0.4 of it, and some lie between.", "The hybrid's gaps of these glasses can miss those of real films by about 2 eV either way. Silica's is 9.9 eV against a measured 8.9 (Afanas'ev and Stesmans, 2000)."], "this_stack": {"electron_barrier_ev": 2.957, "hole_barrier_ev": 3.399, "r2scan_gap_at_one_k_point_ev": 1.068}, "mean_of_all_stacks": {"electron_barrier_ev": 2.728, "hole_barrier_ev": 3.629, "percent_with_a_gap": 70.0}, "partly_crystallised": false, "strongest_bragg_peak_of_the_cations": 0.147, "mean_atom_of_the_channel_faces": {"bonds_to_insulator_anions": 1.812, "bonds_to_insulator_cations": 0.062, "bonds_along_the_face": 0.0, "share_with_under_four_bonds": 0.25}, "largest_force_left_ev_angstrom": 0.055, "quench_ps": 14.1, "structure_from_learned_potential": {"lattice_angstrom": [[12.272, 0.0, 0.0], [0.0, 12.272, 0.0], [0.0, 0.0, 34.223]], "sites_fractional": [["Ga", 0.9766, 0.9618, 0.4441], ["Ga", 0.2646, 0.2742, 0.459], ["Ga", 0.0158, 0.5183, 0.4401], ["Ga", 0.2007, 0.7288, 0.4349], ["Ga", 0.4863, 0.9549, 0.4487], ["Ga", 0.758, 0.2412, 0.4527], ["Ga", 0.4933, 0.5455, 0.4516], ["Ga", 0.7231, 0.7085, 0.4455], ["Sb", 0.1378, 0.3742, 0.4039], ["Sb", 0.3721, 0.1212, 0.4135], ["Sb", 0.119, 0.8842, 0.3953], ["Sb", 0.3635, 0.6275, 0.398], ["Sb", 0.6114, 0.3737, 0.4134], ["Sb", 0.8754, 0.1192, 0.4051], ["Sb", 0.6343, 0.8697, 0.4028], ["Sb", 0.8636, 0.6131, 0.3975], ["Ga", 0.0024, 0.2494, 0.3607], ["Ga", 0.2569, 0.0079, 0.3583], ["Ga", 0.9924, 0.7465, 0.3567], ["Ga", 0.2474, 0.4963, 0.3557], ["Ga", 0.4978, 0.248, 0.3637], ["Ga", 0.7526, 0.0014, 0.3579], ["Ga", 0.5001, 0.751, 0.3577], ["Ga", 0.733, 0.4837, 0.3593], ["Sb", 0.125, 0.125, 0.3138], ["Sb", 0.375, 0.375, 0.3138], ["Sb", 0.125, 0.625, 0.3138], ["Sb", 0.375, 0.875, 0.3138], ["Sb", 0.625, 0.125, 0.3138], ["Sb", 0.875, 0.375, 0.3138], ["Sb", 0.625, 0.625, 0.3138], ["Sb", 0.875, 0.875, 0.3138], ["Ga", 0.0, 0.0, 0.2689], ["Ga", 0.25, 0.25, 0.2689], ["Ga", 0.0, 0.5, 0.2689], ["Ga", 0.25, 0.75, 0.2689], ["Ga", 0.5, 0.0, 0.2689], ["Ga", 0.75, 0.25, 0.2689], ["Ga", 0.5, 0.5, 0.2689], ["Ga", 0.75, 0.75, 0.2689], ["Sb", 0.125, 0.375, 0.2241], ["Sb", 0.375, 0.125, 0.2241], ["Sb", 0.125, 0.875, 0.2241], ["Sb", 0.375, 0.625, 0.2241], ["Sb", 0.625, 0.375, 0.2241], ["Sb", 0.875, 0.125, 0.2241], ["Sb", 0.625, 0.875, 0.2241], ["Sb", 0.875, 0.625, 0.2241], ["Ga", 0.0, 0.25, 0.1793], ["Ga", 0.25, 0.0, 0.1793], ["Ga", 0.0, 0.75, 0.1793], ["Ga", 0.25, 0.5, 0.1793], ["Ga", 0.5, 0.25, 0.1793], ["Ga", 0.75, 0.0, 0.1793], ["Ga", 0.5, 0.75, 0.1793], ["Ga", 0.75, 0.5, 0.1793], ["Sb", 0.125, 0.125, 0.1345], ["Sb", 0.375, 0.375, 0.1345], ["Sb", 0.125, 0.625, 0.1345], ["Sb", 0.375, 0.875, 0.1345], ["Sb", 0.625, 0.125, 0.1345], ["Sb", 0.875, 0.375, 0.1345], ["Sb", 0.625, 0.625, 0.1345], ["Sb", 0.875, 0.875, 0.1345], ["Ga", 0.0025, 0.9976, 0.0878], ["Ga", 0.2354, 0.2675, 0.0886], ["Ga", 0.007, 0.4945, 0.0879], ["Ga", 0.241, 0.7567, 0.0874], ["Ga", 0.4954, 0.0042, 0.0923], ["Ga", 0.7554, 0.2483, 0.0896], ["Ga", 0.4993, 0.4997, 0.0896], ["Ga", 0.7565, 0.7461, 0.093], ["Sb", 0.11, 0.3661, 0.0341], ["Sb", 0.3742, 0.1432, 0.0511], ["Sb", 0.1362, 0.8953, 0.0393], ["Sb", 0.3672, 0.6188, 0.0448], ["Sb", 0.6407, 0.3851, 0.0464], ["Sb", 0.8792, 0.126, 0.0417], ["Sb", 0.639, 0.8874, 0.0542], ["Sb", 0.8967, 0.6438, 0.0497], ["Ga", 0.0248, 0.1792, 0.984], ["Ga", 0.2724, 0.0543, 0.9929], ["Ga", 0.9766, 0.7921, 0.9977], ["Ga", 0.2179, 0.5261, 0.9954], ["Ga", 0.5238, 0.2424, 0.0084], ["Ga", 0.7165, 0.0296, 0.0023], ["Ga", 0.4993, 0.7671, 0.0199], ["Ga", 0.7911, 0.5053, 0.0098], ["O", 0.0755, 0.3414, 0.754], ["Si", 0.4997, 0.2965, 0.6956], ["N", 0.2483, 0.9951, 0.8921], ["Si", 0.38, 0.5587, 0.8299], ["O", 0.3248, 0.8266, 0.6174], ["O", 0.7416, 0.8047, 0.8138], ["O", 0.0215, 0.8911, 0.5728], ["Si", 0.5715, 0.0319, 0.7468], ["N", 0.742, 0.5434, 0.9591], ["O", 0.4219, 0.5982, 0.497], ["Si", 0.7029, 0.4201, 0.6997], ["Ti", 0.7209, 0.3823, 0.5746], ["O", 0.2721, 0.8167, 0.9383], ["Si", 0.0206, 0.6279, 0.8034], ["Si", 0.5961, 0.45, 0.856], ["O", 0.4633, 0.3297, 0.6502], ["O", 0.0488, 0.9284, 0.7386], ["O", 0.1392, 0.6567, 0.9871], ["Si", 0.4665, 0.3477, 0.9219], ["O", 0.9859, 0.3323, 0.5243], ["O", 0.8352, 0.7908, 0.5837], ["O", 0.6238, 0.9578, 0.7812], ["O", 0.12, 0.1123, 0.6785], ["Ti", 0.2769, 0.6513, 0.5192], ["O", 0.0318, 0.0073, 0.9119], ["O", 0.2891, 0.2922, 0.7823], ["O", 0.9509, 0.2746, 0.8746], ["O", 0.1538, 0.0525, 0.6065], ["Si", 0.3603, 0.4971, 0.6147], ["O", 0.5957, 0.6544, 0.4672], ["O", 0.464, 0.1691, 0.6866], ["O", 0.4385, 0.3619, 0.7303], ["Si", 0.6445, 0.8904, 0.8207], ["O", 0.4069, 0.8064, 0.7683], ["O", 0.6661, 0.6838, 0.6387], ["O", 0.8569, 0.3473, 0.4631], ["Si", 0.0914, 0.2526, 0.523], ["O", 0.6837, 0.4942, 0.605], ["Si", 0.9284, 0.9118, 0.7168], ["Si", 0.308, 0.7252, 0.5891], ["Ti", 0.0346, 0.0382, 0.5781], ["O", 0.925, 0.5114, 0.9096], ["Si", 0.1451, 0.9949, 0.7623], ["Si", 0.1829, 0.3968, 0.6738], ["O", 0.6312, 0.3068, 0.7006], ["Ti", 0.7742, 0.7981, 0.6409], ["N", 0.3842, 0.022, 0.9541], ["O", 0.3542, 0.9138, 0.832], ["Si", 0.5398, 0.7988, 0.9312], ["O", 0.6698, 0.8155, 0.9239], ["O", 0.3609, 0.4903, 0.7894], ["O", 0.8979, 0.4238, 0.9823], ["O", 0.2641, 0.9563, 0.7458], ["Ti", 0.964, 0.7156, 0.4895], ["Si", 0.8561, 0.8021, 0.7916], ["Si", 0.8416, 0.4558, 0.9404], ["O", 0.1703, 0.507, 0.7004], ["O", 0.909, 0.2538, 0.7116], ["O", 0.6246, 0.7441, 0.5427], ["O", 0.0448, 0.6746, 0.6987], ["Si", 0.2733, 0.8612, 0.6591], ["O", 0.056, 0.1333, 0.5389], ["O", 0.3573, 0.4378, 0.5713], ["O", 0.3642, 0.6895, 0.8281], ["O", 0.2576, 0.5419, 0.9411], ["O", 0.2994, 0.5165, 0.8643], ["O", 0.5683, 0.0804, 0.9088], ["O", 0.3419, 0.3485, 0.4965], ["Si", 0.0588, 0.5562, 0.7173], ["Si", 0.659, 0.0941, 0.8739], ["N", 0.9188, 0.8382, 0.6746], ["Si", 0.0003, 0.8803, 0.9091], ["O", 0.6938, 0.254, 0.7796], ["Si", 0.4241, 0.2023, 0.6417], ["O", 0.5144, 0.4402, 0.9506], ["O", 0.5552, 0.1033, 0.5298], ["O", 0.8706, 0.8667, 0.9061], ["N", 0.9725, 0.857, 0.4803], ["O", 0.2741, 0.4273, 0.6412], ["O", 0.0753, 0.6555, 0.4527], ["O", 0.0693, 0.8315, 0.8734], ["O", 0.5818, 0.1065, 0.9874], ["Si", 0.2006, 0.2041, 0.7967], ["Ti", 0.6094, 0.5505, 0.9344], ["N", 0.1352, 0.134, 0.7614], ["Ti", 0.7515, 0.8066, 0.5362], ["O", 0.401, 0.7188, 0.5538], ["Si", 0.748, 0.3745, 0.7852], ["Si", 0.6124, 0.5634, 0.6369], ["Si", 0.5773, 0.1714, 0.5715], ["O", 0.9278, 0.1935, 0.9443], ["O", 0.7916, 0.4299, 0.5312], ["O", 0.1427, 0.1849, 0.8917], ["O", 0.816, 0.288, 0.5961], ["O", 0.6634, 0.5211, 0.8875], ["O", 0.877, 0.3671, 0.7934], ["O", 0.537, 0.351, 0.8817], ["O", 0.2887, 0.9911, 0.6617], ["Si", 0.5764, 0.2185, 0.7986], ["O", 0.187, 0.3136, 0.5483], ["N", 0.0543, 0.343, 0.6668], ["O", 0.5199, 0.6691, 0.9293], ["O", 0.8356, 0.8161, 0.98], ["O", 0.1127, 0.2855, 0.8257], ["N", 0.1234, 0.4092, 0.8945], ["O", 0.1017, 0.6275, 0.9001], ["Si", 0.1473, 0.0728, 0.9164], ["O", 0.9474, 0.5226, 0.4884], ["O", 0.7051, 0.9091, 0.6415], ["O", 0.2192, 0.5136, 0.5184], ["Ti", 0.0201, 0.3989, 0.7945], ["O", 0.9494, 0.4857, 0.7114], ["O", 0.2282, 0.2957, 0.7009], ["O", 0.3372, 0.3579, 0.9136], ["Si", 0.6887, 0.0724, 0.5269], ["O", 0.7669, 0.1518, 0.6511], ["O", 0.2042, 0.7209, 0.5601], ["Si", 0.3413, 0.9221, 0.9211], ["O", 0.9855, 0.6964, 0.5417], ["O", 0.7707, 0.1527, 0.8885], ["O", 0.808, 0.3963, 0.6722], ["O", 0.6286, 0.5135, 0.6811], ["O", 0.6002, 0.1669, 0.8408], ["O", 0.9413, 0.8774, 0.8157], ["O", 0.3429, 0.8143, 0.6956], ["O", 0.8481, 0.8505, 0.7481], ["O", 0.7504, 0.9945, 0.9529], ["O", 0.67, 0.0785, 0.721], ["Si", 0.2126, 0.0889, 0.6463], ["O", 0.4766, 0.9649, 0.725], ["O", 0.7425, 0.1452, 0.4932], ["N", 0.1467, 0.9525, 0.8121], ["N", 0.705, 0.1111, 0.5751], ["Ti", 0.7932, 0.1429, 0.7019], ["Si", 0.973, 0.7715, 0.5798], ["Si", 0.0363, 0.5208, 0.8842], ["Si", 0.9328, 0.3705, 0.6877], ["Si", 0.2537, 0.9965, 0.841], ["O", 0.101, 0.7314, 0.8091], ["Ti", 0.0989, 0.2276, 0.7117], ["O", 0.4844, 0.5375, 0.626], ["O", 0.6781, 0.9739, 0.8558], ["O", 0.477, 0.8528, 0.4866], ["N", 0.0206, 0.5249, 0.8355], ["Si", 0.8033, 0.1577, 0.6057], ["O", 0.9012, 0.6775, 0.7925], ["O", 0.301, 0.6154, 0.6141], ["O", 0.7918, 0.3459, 0.9197], ["O", 0.5097, 0.838, 0.975], ["O", 0.5968, 0.3017, 0.5659], ["O", 0.065, 0.5566, 0.7657], ["O", 0.1363, 0.2273, 0.4795], ["O", 0.2677, 0.123, 0.8265], ["Si", 0.8951, 0.407, 0.5028], ["O", 0.9145, 0.0895, 0.6012], ["Si", 0.4153, 0.8062, 0.8152], ["O", 0.5046, 0.5331, 0.8409], ["Si", 0.8596, 0.2367, 0.9076], ["Si", 0.2789, 0.4022, 0.5344], ["O", 0.729, 0.4446, 0.7456], ["O", 0.4544, 0.8679, 0.9037], ["O", 0.5158, 0.1356, 0.7694], ["O", 0.8852, 0.035, 0.7098], ["O", 0.2568, 0.75, 0.4829], ["Si", 0.3719, 0.8882, 0.7335], ["O", 0.799, 0.7271, 0.4932], ["O", 0.4943, 0.3228, 0.8023], ["O", 0.7202, 0.9444, 0.5208], ["Si", 0.2538, 0.4575, 0.9034], ["Si", 0.0826, 0.288, 0.8739], ["O", 0.4752, 0.235, 0.9498], ["Si", 0.0661, 0.8497, 0.8266], ["O", 0.2963, 0.1861, 0.6347], ["O", 0.0446, 0.8061, 0.9463], ["Ti", 0.1693, 0.7036, 0.9388], ["Si", 0.4995, 0.0971, 0.9479], ["N", 0.1535, 0.108, 0.9651], ["O", 0.6853, 0.4205, 0.8235], ["O", 0.5396, 0.8155, 0.8304], ["Ti", 0.5049, 0.7257, 0.5109], ["O", 0.4898, 0.1487, 0.6056], ["Si", 0.7807, 0.8709, 0.9413], ["Si", 0.0306, 0.7638, 0.6639], ["O", 0.0071, 0.7114, 0.6202], ["O", 0.1467, 0.8267, 0.6609], ["Si", 0.3936, 0.3675, 0.775]]}, "structure_after_r2scan": {"lattice_angstrom": [[12.272, 0.0, 0.0], [0.0, 12.272, 0.0], [0.0, 0.0, 34.223]], "sites_fractional": [["Ga", 0.9778, 0.965, 0.4439], ["Ga", 0.2618, 0.2707, 0.4586], ["Ga", 0.0171, 0.5199, 0.4404], ["Ga", 0.2016, 0.7292, 0.4344], ["Ga", 0.4862, 0.9541, 0.4481], ["Ga", 0.7565, 0.241, 0.4529], ["Ga", 0.4956, 0.5458, 0.4506], ["Ga", 0.724, 0.7108, 0.4451], ["Sb", 0.1393, 0.3763, 0.4044], ["Sb", 0.3719, 0.1197, 0.4141], ["Sb", 0.1194, 0.8855, 0.3952], ["Sb", 0.3642, 0.6281, 0.3977], ["Sb", 0.6109, 0.3732, 0.4141], ["Sb", 0.8752, 0.1218, 0.4052], ["Sb", 0.6361, 0.8717, 0.4027], ["Sb", 0.8646, 0.6133, 0.3978], ["Ga", 0.0041, 0.2508, 0.3609], ["Ga", 0.2579, 0.0085, 0.3582], ["Ga", 0.9926, 0.7471, 0.3569], ["Ga", 0.2482, 0.4966, 0.3554], ["Ga", 0.4974, 0.2479, 0.3636], ["Ga", 0.7544, 0.0032, 0.3576], ["Ga", 0.501, 0.7525, 0.3578], ["Ga", 0.7332, 0.4837, 0.3594], ["Sb", 0.125, 0.125, 0.3138], ["Sb", 0.375, 0.375, 0.3138], ["Sb", 0.125, 0.625, 0.3138], ["Sb", 0.375, 0.875, 0.3138], ["Sb", 0.625, 0.125, 0.3138], ["Sb", 0.875, 0.375, 0.3138], ["Sb", 0.625, 0.625, 0.3138], ["Sb", 0.875, 0.875, 0.3138], ["Ga", 0.0, 0.0, 0.2689], ["Ga", 0.25, 0.25, 0.2689], ["Ga", 0.0, 0.5, 0.2689], ["Ga", 0.25, 0.75, 0.2689], ["Ga", 0.5, 0.0, 0.2689], ["Ga", 0.75, 0.25, 0.2689], ["Ga", 0.5, 0.5, 0.2689], ["Ga", 0.75, 0.75, 0.2689], ["Sb", 0.125, 0.375, 0.2241], ["Sb", 0.375, 0.125, 0.2241], ["Sb", 0.125, 0.875, 0.2241], ["Sb", 0.375, 0.625, 0.2241], ["Sb", 0.625, 0.375, 0.2241], ["Sb", 0.875, 0.125, 0.2241], ["Sb", 0.625, 0.875, 0.2241], ["Sb", 0.875, 0.625, 0.2241], ["Ga", 0.0, 0.25, 0.1793], ["Ga", 0.25, 0.0, 0.1793], ["Ga", 0.0, 0.75, 0.1793], ["Ga", 0.25, 0.5, 0.1793], ["Ga", 0.5, 0.25, 0.1793], ["Ga", 0.75, 0.0, 0.1793], ["Ga", 0.5, 0.75, 0.1793], ["Ga", 0.75, 0.5, 0.1793], ["Sb", 0.125, 0.125, 0.1345], ["Sb", 0.375, 0.375, 0.1345], ["Sb", 0.125, 0.625, 0.1345], ["Sb", 0.375, 0.875, 0.1345], ["Sb", 0.625, 0.125, 0.1345], ["Sb", 0.875, 0.375, 0.1345], ["Sb", 0.625, 0.625, 0.1345], ["Sb", 0.875, 0.875, 0.1345], ["Ga", 0.0037, 0.9959, 0.0873], ["Ga", 0.2368, 0.2656, 0.0884], ["Ga", 0.0085, 0.4921, 0.0878], ["Ga", 0.2425, 0.7546, 0.0872], ["Ga", 0.4965, 0.0033, 0.0923], ["Ga", 0.7577, 0.2459, 0.0892], ["Ga", 0.5006, 0.4974, 0.0894], ["Ga", 0.7583, 0.7447, 0.093], ["Sb", 0.1097, 0.3612, 0.0333], ["Sb", 0.3719, 0.1373, 0.0502], ["Sb", 0.1357, 0.89, 0.0381], ["Sb", 0.3665, 0.6142, 0.0439], ["Sb", 0.6397, 0.3798, 0.0455], ["Sb", 0.8775, 0.1206, 0.0406], ["Sb", 0.6376, 0.8833, 0.0539], ["Sb", 0.8953, 0.6385, 0.049], ["Ga", 0.0225, 0.1742, 0.9831], ["Ga", 0.27, 0.0468, 0.9922], ["Ga", 0.9774, 0.7812, 0.9969], ["Ga", 0.2162, 0.5227, 0.9956], ["Ga", 0.5224, 0.2357, 0.0086], ["Ga", 0.7146, 0.0219, 0.0017], ["Ga", 0.4973, 0.7633, 0.0198], ["Ga", 0.7907, 0.4979, 0.0094], ["O", 0.0712, 0.3372, 0.753], ["Si", 0.4939, 0.2921, 0.6951], ["N", 0.2458, 0.9883, 0.8916], ["Si", 0.3773, 0.5527, 0.8297], ["O", 0.3201, 0.8222, 0.6163], ["O", 0.7368, 0.7976, 0.8129], ["O", 0.014, 0.8922, 0.5728], ["Si", 0.5672, 0.0259, 0.7462], ["N", 0.7423, 0.5372, 0.9587], ["O", 0.4253, 0.5948, 0.4965], ["Si", 0.6977, 0.4148, 0.6994], ["Ti", 0.7179, 0.3824, 0.5741], ["O", 0.2709, 0.8091, 0.9377], ["Si", 0.0163, 0.6217, 0.8024], ["Si", 0.5927, 0.445, 0.8556], ["O", 0.4591, 0.3268, 0.6497], ["O", 0.0443, 0.923, 0.7382], ["O", 0.1348, 0.6509, 0.9868], ["Si", 0.4653, 0.3419, 0.9219], ["O", 0.9808, 0.331, 0.5234], ["O", 0.8294, 0.7914, 0.5855], ["O", 0.6208, 0.9514, 0.7802], ["O", 0.1177, 0.1073, 0.6778], ["Ti", 0.2785, 0.6479, 0.5173], ["O", 0.0297, 0.9999, 0.9114], ["O", 0.2847, 0.2858, 0.7818], ["O", 0.9486, 0.269, 0.8741], ["O", 0.1519, 0.0514, 0.6052], ["Si", 0.3559, 0.4936, 0.614], ["O", 0.5968, 0.6546, 0.4662], ["O", 0.4596, 0.1647, 0.6857], ["O", 0.4322, 0.3569, 0.7298], ["Si", 0.6404, 0.8841, 0.8198], ["O", 0.401, 0.8006, 0.7674], ["O", 0.6609, 0.6814, 0.6392], ["O", 0.8522, 0.3505, 0.4623], ["Si", 0.0863, 0.2518, 0.5219], ["O", 0.6785, 0.4929, 0.605], ["Si", 0.924, 0.9071, 0.7167], ["Si", 0.3052, 0.7217, 0.5875], ["Ti", 0.0311, 0.0393, 0.5777], ["O", 0.9242, 0.5052, 0.9088], ["Si", 0.1409, 0.9896, 0.7617], ["Si", 0.1776, 0.3926, 0.6726], ["O", 0.6251, 0.3025, 0.7004], ["Ti", 0.7695, 0.7952, 0.6424], ["N", 0.3826, 0.016, 0.9535], ["O", 0.3499, 0.9069, 0.8315], ["Si", 0.538, 0.7933, 0.9314], ["O", 0.6681, 0.8089, 0.9238], ["O", 0.3561, 0.4837, 0.7895], ["O", 0.8982, 0.4177, 0.9818], ["O", 0.2594, 0.9516, 0.7446], ["Ti", 0.964, 0.7172, 0.4892], ["Si", 0.8516, 0.7951, 0.791], ["Si", 0.8415, 0.4499, 0.94], ["O", 0.1653, 0.5025, 0.6995], ["O", 0.9063, 0.2487, 0.7106], ["O", 0.6239, 0.7434, 0.5426], ["O", 0.0421, 0.6721, 0.6982], ["Si", 0.27, 0.8578, 0.6581], ["O", 0.0507, 0.1319, 0.5374], ["O", 0.3538, 0.4336, 0.5706], ["O", 0.3601, 0.6831, 0.8275], ["O", 0.2537, 0.5355, 0.9412], ["O", 0.2992, 0.5105, 0.8648], ["O", 0.5678, 0.0734, 0.9087], ["O", 0.3409, 0.341, 0.4966], ["Si", 0.054, 0.5524, 0.7162], ["Si", 0.6562, 0.0876, 0.8733], ["N", 0.9154, 0.8356, 0.6739], ["Si", 0.9986, 0.8729, 0.9084], ["O", 0.6895, 0.2479, 0.7793], ["Si", 0.4213, 0.1991, 0.6408], ["O", 0.5147, 0.4341, 0.9504], ["O", 0.5567, 0.1012, 0.5289], ["O", 0.8689, 0.859, 0.9055], ["N", 0.9728, 0.8572, 0.4794], ["O", 0.2693, 0.4242, 0.6404], ["O", 0.0787, 0.6555, 0.4538], ["O", 0.0665, 0.8244, 0.8723], ["O", 0.5801, 0.0997, 0.9872], ["Si", 0.1969, 0.1976, 0.7964], ["Ti", 0.6094, 0.5454, 0.9343], ["N", 0.1306, 0.1288, 0.7609], ["Ti", 0.7516, 0.8042, 0.5364], ["O", 0.4003, 0.7143, 0.5529], ["Si", 0.7437, 0.3683, 0.7848], ["Si", 0.6071, 0.5609, 0.6371], ["Si", 0.5764, 0.1691, 0.5705], ["O", 0.9244, 0.1848, 0.9435], ["O", 0.7883, 0.4314, 0.5307], ["O", 0.1392, 0.1774, 0.8909], ["O", 0.8115, 0.288, 0.5963], ["O", 0.6604, 0.5152, 0.8872], ["O", 0.8728, 0.3603, 0.7928], ["O", 0.5331, 0.3458, 0.8811], ["O", 0.2871, 0.9876, 0.6601], ["Si", 0.572, 0.2121, 0.7983], ["O", 0.1822, 0.3121, 0.5472], ["N", 0.0498, 0.338, 0.6659], ["O", 0.5179, 0.6635, 0.9305], ["O", 0.8358, 0.8065, 0.9792], ["O", 0.1092, 0.2785, 0.8251], ["N", 0.122, 0.4026, 0.8937], ["O", 0.101, 0.6218, 0.8989], ["Si", 0.145, 0.0658, 0.916], ["O", 0.9469, 0.523, 0.4883], ["O", 0.7005, 0.9059, 0.6454], ["O", 0.2206, 0.5096, 0.5157], ["Ti", 0.0158, 0.3925, 0.7939], ["O", 0.9446, 0.4829, 0.7089], ["O", 0.2227, 0.2916, 0.6998], ["O", 0.3354, 0.3518, 0.9144], ["Si", 0.6901, 0.0703, 0.5267], ["O", 0.7618, 0.1495, 0.6511], ["O", 0.2036, 0.7184, 0.5576], ["Si", 0.3395, 0.9155, 0.9205], ["O", 0.9757, 0.699, 0.5419], ["O", 0.7682, 0.1469, 0.8875], ["O", 0.8021, 0.39, 0.6718], ["O", 0.6242, 0.5091, 0.6809], ["O", 0.596, 0.1609, 0.8405], ["O", 0.9369, 0.8703, 0.815], ["O", 0.3391, 0.8099, 0.6945], ["O", 0.8439, 0.8438, 0.7475], ["O", 0.7516, 0.987, 0.9527], ["O", 0.6649, 0.0736, 0.72], ["Si", 0.2102, 0.0857, 0.6455], ["O", 0.4721, 0.9595, 0.7244], ["O", 0.7447, 0.1428, 0.4929], ["N", 0.1424, 0.9465, 0.8114], ["N", 0.7041, 0.1088, 0.575], ["Ti", 0.7886, 0.1379, 0.7018], ["Si", 0.9663, 0.7726, 0.5805], ["Si", 0.0352, 0.5146, 0.8834], ["Si", 0.9279, 0.3655, 0.6865], ["Si", 0.2497, 0.9896, 0.8405], ["O", 0.0967, 0.7253, 0.8074], ["Ti", 0.0944, 0.2226, 0.7109], ["O", 0.4792, 0.5354, 0.626], ["O", 0.6747, 0.9678, 0.8547], ["O", 0.4799, 0.8525, 0.4863], ["N", 0.019, 0.5184, 0.8345], ["Si", 0.8004, 0.1578, 0.6059], ["O", 0.8964, 0.6703, 0.7919], ["O", 0.2961, 0.6114, 0.6122], ["O", 0.7908, 0.34, 0.9194], ["O", 0.5092, 0.8349, 0.975], ["O", 0.5962, 0.2992, 0.5644], ["O", 0.0583, 0.5505, 0.7645], ["O", 0.1304, 0.2282, 0.4781], ["O", 0.2644, 0.1159, 0.8258], ["Si", 0.8917, 0.4083, 0.5023], ["O", 0.9143, 0.0933, 0.6021], ["Si", 0.4107, 0.7997, 0.8143], ["O", 0.5026, 0.5284, 0.8399], ["Si", 0.8571, 0.2303, 0.9069], ["Si", 0.2766, 0.3984, 0.5334], ["O", 0.725, 0.439, 0.7453], ["O", 0.453, 0.8614, 0.9034], ["O", 0.5118, 0.1291, 0.7691], ["O", 0.8811, 0.0308, 0.7102], ["O", 0.2637, 0.7493, 0.4816], ["Si", 0.3671, 0.883, 0.7327], ["O", 0.7985, 0.7284, 0.4928], ["O", 0.4899, 0.3162, 0.8018], ["O", 0.7225, 0.9423, 0.5206], ["Si", 0.2521, 0.4508, 0.9034], ["Si", 0.0802, 0.2813, 0.8734], ["O", 0.4748, 0.2288, 0.9494], ["Si", 0.062, 0.8431, 0.8256], ["O", 0.2933, 0.1834, 0.6338], ["O", 0.044, 0.7996, 0.9456], ["Ti", 0.1681, 0.6959, 0.9383], ["Si", 0.4983, 0.0908, 0.9476], ["N", 0.1509, 0.1015, 0.9646], ["O", 0.6813, 0.4152, 0.8229], ["O", 0.5351, 0.8097, 0.8292], ["Ti", 0.5054, 0.7248, 0.5101], ["O", 0.4873, 0.1477, 0.6043], ["Si", 0.78, 0.863, 0.941], ["Si", 0.0277, 0.7615, 0.6636], ["O", 0.0056, 0.7101, 0.6197], ["O", 0.1426, 0.8264, 0.6605], ["Si", 0.389, 0.3613, 0.7748]]}, "definitions": "The barrier for holes is the channel's valence edge less the insulator's, and that for electrons is the insulator's conduction edge less the channel's. By our own rule, the glass's valence edge passes over one filled level for every 20 anions, which in oxides usually puts it 0.2 to 0.7 eV under the highest, and with nitrogen can put it further. Its conduction edge passes over up to as many empty levels that are spread over fewer than ten atoms.", "run_times": ["r²SCAN and HSE06 on the channel's crystal in our DFT code (8 atoms): 64 s on 16 vCPUs (AMD EPYC).", "melt, quench and vibrations of the glass with PET-MAD, 6 runs (116 atoms): 2,561 to 2,648 s each on 4 vCPUs (AMD EPYC).", "r²SCAN relaxation of the glass in our DFT code, 6 runs (116 atoms): 139 to 370 s each on 16 vCPUs (Intel Xeon).", "levels of the glass in our DFT code, once with HSE06 and twice with dielectric-dependent PBE0, 6 runs (116 atoms): 276 to 743 s each on 16 vCPUs (Intel Xeon).", "melt and quench of the insulator on the channel with PET-MAD, 10 runs (274 atoms): 931 to 1,778 s each on 16 vCPUs (AMD EPYC, Intel Xeon).", "r²SCAN relaxation of the stack in our DFT code, 10 runs (274 atoms): 431 to 976 s each on 16 vCPUs (AMD EPYC, Intel Xeon)."]}